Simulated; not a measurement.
{"formula": "ScSi", "space_group": "Cmcm", "property": "relaxed structure and ground state", "method": {"name": "AM05", "program": "VASP 6.6.1", "in_general": "The crystal is relaxed with density functional theory in VASP, a plane-wave PAW code, using AM05, a GGA functional, with spin. DFT starts from a learned potential's guess (PET-MAD or PET-OMat) where that lies near the starting structure, and from the starting structure too where the guess goes far. A few collinear magnetic orders are tried wherever a moment survives, and the relaxation keeps the starting symmetry unless such an order lowers it. All this is at 0 K, for perfectly ordered crystals, without zero-point energy, spin–orbit coupling, a Hubbard U or long-range dispersion forces. VASP gives the energies, forces and stresses, and our own optimiser moves the atoms and the cell, with the stress corrected for the finite cutoff."}, "structure": {"cell": {"a": 3.943, "b": 9.821, "c": 3.637}, "sites": [["Sc", "4c", 0, 0.139, 0.25], ["Si", "4c", 0, 0.4189, 0.25]], "relaxed_in": "AM05", "starting_structure": "a calculated one from the Materials Project", "before_relaxation": {"space_group": "Cmcm", "cell": {"a": 3.994, "b": 9.907, "c": 3.667}, "sites": [["Sc", "4c", 0, 0.1392, 0.25], ["Si", "4c", 0, 0.4194, 0.25]]}}, "values": {"volume_Å3_per_atom": 17.6, "density_g_per_cm3": 3.44, "formation_energy_eV_per_atom": -0.914, "band_gap_eV": 0.0, "magnetic_order": "none"}, "notes_on_the_results": {"notes": ["Relaxed ScSi: space group Cmcm, 4 atoms in the primitive cell, 17.60 Å³ per atom, 3.44 g/cm³", "Neighbours: Sc has 7 Si (4 at 2.74, 1 at 2.75 and 2 at 2.93 Å) and 8 Sc (2 at 3.28, 4 at 3.46 and 2 at 3.64 Å). Si has 2 Si at 2.42 Å (98° apart) and 7 Sc (4 at 2.74, 1 at 2.75 and 2 at 2.93 Å).", "Formation energy: −0.914 eV per atom, from hcp Sc (space group P6_3/mmc) and Si (space group Fd-3m).", "Magnetism: no moments. No lower state came from starting with parallel spins.", "Band gap (AM05): none, so it is a metal. The density of states at the Fermi level, averaged over about 0.1 eV, is 0.53 per eV per atom."]}, "run_times": {"this_calculation": ["VASP, AM05 single point, 3 runs (4 atoms, light settings): from 14 s (336 k-points) to 36 s (336 k-points, spin-polarised) on 16 vCPUs, summing to 66 s.", "The learned potential PET-OMat, finite-difference Hessian to precondition DFT's relaxation, 2 runs (4 atoms): 9 to 11 s each on 4 vCPUs (AMD EPYC).", "VASP, AM05 relaxation, 2 runs (4 atoms, 3 steps): 67 s (256 k-points) and 92 s (1,600 k-points) on 16 vCPUs.", "VASP, AM05 single point with band energies (4 atoms, 720 k-points, bands at 268 k-points): 53 s on 16 vCPUs (AMD EPYC).", "Together these used 75 vCPU-minutes."]}}